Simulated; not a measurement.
{"formula": "TiNiSi", "space_group": "Pnma", "property": "orbital make-up of the electronic states", "method": {"name": "r²SCAN, with Löwdin's projections of the states", "program": "our DFT code", "known_error": "In our tests on 61 crystals, our DFT code and VASP agreed within 0.05 eV on a centre and 1 point on a share nine times in ten, but another choice of orbitals often changes a share by 10 to 60% of itself, and typically moves a centre by 0.1 eV, or by 0.3 for an early metal's d and 0.7 for a metal's p."}, "notes": ["Our DFT code projects the states on free atoms' orbitals, made orthogonal by Löwdin's method, and our own script averages over energy, so counts and shares are approximate.", "A shell's centre is the mean energy of the middle 80% of its filled states, over all its element's atoms, and its marks are the means around their 10% and 90% points. Its count includes its share of the bonds, so a formally empty shell has one too.", "Energies are from the Fermi level, and states are counted down to −12 eV, or −17 for Ti 3d and Si 3p. A shell may have gaps between its marks, so its centre is a mean and needn't be a level. Weight in a distant band can pull a mark far out, and the centre too.", "Densities of states are of both spins, and are converged to about 5%, except beside narrow peaks and in dips. Those at the Fermi level are averaged over about 0.1 eV, so beside a steep edge they take in its tail.", "The rest of the states lies in shells that aren't named, such as most elements' outer s, or in no orbital, as between the atoms. Most metals' empty p shells aren't projected on, so their neighbours' counts and shares take in part of that weight."], "caution": "The crystal's structure or ground state is in some doubt; see the notes after the results.", "structure": {"cell": {"a": 6.128, "b": 3.642, "c": 6.966}, "sites": [["Ti", "4c", 0.0218, 0.25, 0.1814], ["Ni", "4c", 0.14, 0.25, 0.5604], ["Si", "4c", 0.2667, 0.25, 0.8787]], "relaxed_in": "r²SCAN", "starting_structure": "a measured one from the Crystallography Open Database"}, "values": {"filled_shells": {"Ti 3d": {"electrons_per_atom": 3.0, "centre_eV": -2.03, "lower_mark_eV": -5.6, "upper_mark_eV": -0.4}, "Ni 3d": {"electrons_per_atom": 8.8, "centre_eV": -2.63, "lower_mark_eV": -4.2, "upper_mark_eV": -1.2}, "Si 3p": {"electrons_per_atom": 3.3, "centre_eV": -3.7, "lower_mark_eV": -5.9, "upper_mark_eV": -1.1}}, "states_at_the_fermi_level_per_eV_per_atom": 0.12, "mean_states_per_eV_per_atom_in_ranges_from_the_fermi_level": {"−1.5 to 0 eV": 0.67, "−0.3 to 0 eV": 0.31, "0 to 0.3 eV": 0.45, "0 to 1.5 eV": 0.65}, "shares_at_the_fermi_level_percent": {"Ti 3d": 62, "Ni 3d": 25, "Si 3p": 8, "the rest": 4}, "states_at_the_fermi_level_per_eV_per_atom_of_its_element": {"Ti 3d": 0.22, "Ni 3d": 0.089, "Si 3p": 0.029}}, "ground_state": {"method": "r²SCAN", "program": "our DFT code", "energy_above_hull_meV_per_atom": 0, "magnetic_order": "none"}, "notes_on_the_results": {"notes": ["Within 1.5 eV of the Fermi level the density of states, per eV and atom and averaged over about 0.1 eV, is highest (1.13) at −0.60 eV. Within 1.5 eV of the Fermi level it is lowest (0.12) at the Fermi level.", "The remaining notes are on the crystal's structure and ground state.", "Learned potentials relaxed some other structures of this formula and put them higher, and DFT didn't calculate them, so one may still be lower."]}, "run_times": {"this_property": ["Our DFT code, r²SCAN single point with density of states (12 atoms, 300 k-points, 1,980-point k-mesh for the density of states): 26 s on 16 vCPUs (AMD EPYC)."]}}